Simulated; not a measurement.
{"film": "amorphous In–Ga–Zn oxide (In:Ga:Zn = 2:1:2)", "defect": "an oxygen vacancy", "method": "Plane-wave PAW DFT in VASP 6.6.1, with the potentials In_d, Ga_d_GW, Zn, O and H, at 450 eV, in a periodic amorphous cell of about 72 metal atoms, made self-consistent at the one k-point (¼, ¼, ¼). Each run begins with a rough one in PBEsol, which in a charged cell gives a BRMIX warning, as it starts from neutral atoms. Every run is a single point at a structure that r²SCAN relaxed in our DFT code, in a cell that a learned potential had quenched. A defect's structure is a minimum from a search about one site. It needn't be the lowest there, nor its charge the stable one. The cell has one defect for about 100 O, and a uniform background cancels any charge. Its O are matched to the perfect film's by the least movement, which also names any vacant site, and a distance from the defect is from the nearest of that site and its H. r²SCAN and LAK are meta-GGAs, and HSE06 is a screened hybrid. A quadrupole coupling, as NMR sees it, is C_Q = eQV_zz/h, where V_zz is the largest principal value in size of the electric field gradient at the nucleus, with the atoms at rest and no spin. η is that tensor's asymmetry, from 0 to 1, and near 1 the sign of C_Q means little. Q is 2.85783 for ²H, −25.58 for ¹⁷O, 772 for ¹¹⁵In, 107 for ⁷¹Ga and 122 for ⁶⁷Zn, in mb (Pyykkö, Mol. Phys. 116, 1328, 2018), the last good to 8%. The cores are frozen, so their polarisation is left out. The atoms described are any H, any hydroxyl's O, the nearest metal to any H on metal and, where electrons are trapped, the nearby metal or pair of metals whose spheres gain most s electrons in r²SCAN. Beside an H, those must also match the metals that hold the electrons in our DFT code. If that leaves no O or no metal, the most changed one is added, which is that within 4 Å whose 1s level the defect moves most, up or down. In, Ga and Zn count as bonded to O within 2.65, 2.35 and 2.5 Å, and to H within 2.45, 2.2 and 2.25, and H to O within 1.3.", "film's_making": "The film is modelled by 7 cubic, periodic and stoichiometric cells of 161 atoms, with no surface and no hydrogen of their own. A learned potential cooled each from a melt, at 10 K/ps from 1,900 to 700 K, at no pressure. 1 more of this film's cells was dropped for beginning to crystallise. r²SCAN relaxed the cells to zero pressure, though a cube keeps a shear stress of about 1 GPa, and aged them: it put a vacancy (neutral, and +2) or a proton at each O, or a hydride beside each metal atom, relaxed, undid that and relaxed again, and kept any form that was over 0.04 eV lower with no O–O or metal–metal bond. A wider search can still find lower ones. A sputtered or ALD film isn't made so, and its structure may differ.", "known_errors": "Against PySCF's r²SCAN with all electrons in 11 small molecules, the gradients at In, Ga and Zn were on average 10 to 12% too small with the usual potentials, and 2 to 4% with semicore ones, which free the next s and p shells. With either they were about 4% too small at O, and 3% too large at H. In four cells of amorphous InGaZnO₄, semicore potentials raised In's by 10%, Ga's by 9% and Zn's by 4%. No value here is corrected for that. In five defects' cells with the usual potentials, a cutoff of 600 eV or four k-points moved an element's in r²SCAN by under 1% on average. No larger cell was tried, and no second code has repeated a film.", "lab_check": "Against seven measured couplings of Zn, Ga and O in crystalline oxides and hydroxides, r²SCAN's median miss was 20%, which misses our bar of 15%, LAK's 20% and HSE06's 18%. r²SCAN's were 20 to 26% too small at three Ga, 43% at the one Zn, and up to 17% too large at three O. With semicore potentials, which we tried afterwards, its median miss was 18%. We found none at In or H, or in a film.", "series": "Quadrupole couplings: oxygen vacancies in amorphous In–Ga–Zn oxide (In:Ga:Zn = 2:1:2)", "cell": {"name": "cell 6, site 137", "atoms_with_no_defect": "In28 Ga14 Zn28 O91", "side_Å": 12.82, "film's_density_g/cm³": 6.03}, "charge": "0", "metals_about_the_vacant_site_in_the_perfect_film": "In2Ga2", "atoms_within_4_Å_of_the_defect_or_described_below,_by_their_numbers_in_this_cell,_xyz_in_Å": "the vacant site: 0.00 0.00 0.00; In 13: 1.85 -0.43 0.10; Ga 32: -1.51 -1.47 -0.02; Ga 38: -0.19 0.31 2.18; O 127: -1.14 -1.23 1.77; In 23: -1.34 1.96 -0.60; O 92: -1.11 -1.17 -1.90; O 88: -1.03 1.87 1.55; O 86: -2.66 0.17 -0.26; O 124: 1.64 0.45 2.32; Zn 64: 0.65 -0.69 -2.72; O 108: 2.25 -1.12 -1.87; O 104: 0.32 3.22 -0.79; O 114: 3.23 1.21 -0.04; O 139: -1.64 1.52 -2.69; O 133: 2.78 -2.16 0.87; O 155: -2.37 -3.07 -0.33; In 19: -3.07 -0.11 -2.44; Zn 62: 0.34 3.34 2.05; In 26: 2.45 3.03 -0.72", "about_this_form": ["In r²SCAN this form's highest filled level lies over the conduction edge or within 0.3 eV of it, so in a larger cell the band may take its electrons."], "nuclei": [{"nucleus": "¹⁷O of atom 127", "is": "the most changed O within 4 Å", "neighbours_(and_how_many_O_each_metal_has)": "Ga at 1.85 Å (4 O), Ga at 1.85 Å (4 O), In at 2.31 Å (5 O)", "from_the_defect_Å": 2.44, "in_the_perfect_film": "Ga at 1.89 Å (5 O), Ga at 1.92 Å (5 O), In at 2.17 Å (5 O)", "moved_from_there_Å": 0.3, "in_the_perfect_film_in_r²SCAN": {"C_Q_MHz": 3.71, "η": 0.65}, "C_Q_MHz": {"r²SCAN": 5.32, "LAK": 4.89, "HSE06": 5.53}, "η": {"r²SCAN": 0.52, "LAK": 0.52, "HSE06": 0.54}}, {"nucleus": "¹¹⁵In of atom 13", "is": "a metal with a share of the trapped electrons", "neighbours": "O at 2.11, 2.13, 2.14 and 2.39 Å; nearest metal Ga at 3.00 Å", "from_the_defect_Å": 1.9, "in_the_perfect_film": "O at 2.08, 2.08, 2.09, 2.15 and 2.25 Å; nearest metal Ga at 3.06 Å", "moved_from_there_Å": 0.26, "s_electrons_gained_in_r²SCAN": 0.12, "in_the_perfect_film_in_r²SCAN": {"C_Q_MHz": 124, "η": 0.52}, "C_Q_MHz": {"r²SCAN": -72, "LAK": -78, "HSE06": -81}, "η": {"r²SCAN": 0.32, "LAK": 0.12, "HSE06": 0.25}}], "other_atoms_within_4_Å": {"columns": "the atom (and its neighbours), its distance from the defect in Å, C_Q in MHz in the perfect film in r²SCAN, the same here in r²SCAN, LAK and HSE06, and η here in r²SCAN", "rows": ["Ga 32 (4 O, was 5 O) 2.10 27.5 30.6 30.8 31.7 0.59", "Ga 38 (4 O, was 5 O) 2.21 -13.2 15.7 15.7 16.2 0.96", "In 23 (5 O, was 6 O) 2.45 216 240 235 249 0.06", "O 92 (InGaZn2) 2.49 1.99 2.46 -2.36 2.49 0.99", "O 88 (In2GaZn) 2.64 -1.24 1.99 -1.85 2.09 0.90", "O 86 (In3Ga) 2.68 1.86 1.93 1.85 1.97 0.42", "O 124 (InGaZn2) 2.87 3.23 -3.57 -3.40 -3.63 0.97", "Zn 64 (4 O) 2.88 33.3 29.2 29.7 29.3 0.54", "O 108 (In2Zn) 3.13 4.47 -4.57 -4.19 -4.82 0.68", "O 104 (In3) 3.33 4.99 5.09 4.70 5.36 0.08", "O 114 (In3Zn) 3.45 4.76 4.38 4.14 4.58 0.07", "O 139 (In3Zn) 3.50 -3.46 -3.59 -3.38 -3.84 0.79", "O 133 (In2Zn, was In3Zn) 3.62 5.02 5.07 4.63 5.33 0.26", "O 155 (InGaZn) 3.89 6.26 5.74 5.36 5.99 0.41", "In 19 (6 O) 3.92 -104 110 108 116 0.57", "Zn 62 (4 O) 3.93 21.0 21.9 22.3 22.4 0.91", "In 26 (5 O) 3.96 159 180 177 191 0.69"]}, "run_times": ["r²SCAN ground state, with core levels and field gradients, in VASP, 2 runs (160 to 161 atoms): 481 to 658 s each on 16 vCPUs (AMD EPYC, Intel Xeon).", "LAK ground state, with core levels and field gradients, in VASP (160 atoms): 661 s on 16 vCPUs (AMD EPYC).", "HSE06 ground state, with core levels and field gradients, in VASP (160 atoms): 1,858 s on 16 vCPUs (Intel Xeon)."]}